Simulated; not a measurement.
{"formula": "Mg2Si2AsP3", "space_group": "C2", "property": "Seebeck coefficient against doping and temperature", "of": {"carriers": "holes"}, "method": {"name": "Boltzmann equation at a constant relaxation time, on HSE06's bands with spin–orbit coupling, as our own script fitted them to its levels and r²SCAN's", "program": "The DFT code and BoltzTraP2 26.3.1"}, "notes": ["BoltzTraP2 interpolated the bands from 484 k-points that symmetry leaves distinct, and misses further points near the edges by about 1 meV.", "Each mass is that of one parabolic band with as many holes and the same conductivity or Seebeck coefficient.", "The values without an axis are for grains of all orientations side by side. In so low a symmetry the axes are the conductivity's principal ones, which are found anew at each doping and temperature.", "While one sign of carrier conducts, the coefficient depends on how the relaxation time changes with energy, and not on its length. The second set of values has scattering in proportion to the density of states, which in doped crystals missed measurements by more, nearly always falling short, and sometimes had the wrong sign.", "Doping only moves the Fermi level in the static crystal's bands, which is crude at 10²¹ per cm³. Phonon drag and polarons are left out, and whether the crystal can be so doped or so heated isn't calculated.", "The remaining notes are on the crystal's structure and ground state.", "The gap in r²SCAN is typically 20 to 30% too narrow, by our tests."], "caution": "Some of these results are doubtful; see the notes after them.", "values": {"net_doping_per_cm3": [1e+18, 1e+19, 1e+20, 1e+21], "seebeck_coefficient_microvolt_per_K": {"300 K": [408, 229, 139, 88], "600 K": [623, 430, 266, 137], "900 K": [726, 529, 339, 169]}, "seebeck_coefficient_with_scattering_by_density_of_states_microvolt_per_K": {"300 K": [313, 131, 13, 10], "600 K": [451, 257, 90, 14], "900 K": [554, 357, 171, 41]}, "seebeck_coefficient_by_axis_microvolt_per_K": {"best conducting": {"300 K": [390, 210, 114, 96], "600 K": [587, 395, 241, 145], "900 K": [738, 541, 353, 173]}, "second": {"300 K": [425, 246, 145, 87], "600 K": [659, 466, 290, 138], "900 K": [709, 511, 318, 171]}, "third": {"300 K": [425, 248, 168, 77], "600 K": [634, 440, 270, 124], "900 K": [731, 534, 342, 159]}}, "conductivity_over_relaxation_time_1e18_per_ohm_m_s": {"300 K": [0.059, 0.55, 4.3, 33], "600 K": [0.04, 0.39, 3.5, 27], "900 K": [0.028, 0.28, 2.7, 22]}, "conductivity_over_relaxation_time_by_axis_1e18_per_ohm_m_s": {"best conducting": {"300 K": [0.088, 0.8, 5.2, 40], "600 K": [0.047, 0.45, 3.8, 33], "900 K": [0.031, 0.3, 3.0, 26]}, "second": {"300 K": [0.047, 0.46, 4.1, 30], "600 K": [0.036, 0.36, 3.5, 26], "900 K": [0.027, 0.27, 2.6, 21]}, "third": {"300 K": [0.042, 0.4, 3.6, 28], "600 K": [0.036, 0.35, 3.3, 24], "900 K": [0.026, 0.26, 2.5, 19]}}, "fermi_level_below_the_valence_band_top_eV": {"300 K": [-0.05, 0.02, 0.11, 0.24], "600 K": [-0.2, -0.08, 0.05, 0.21], "900 K": [-0.4, -0.22, -0.04, 0.17]}, "conductivity_mass_in_electron_masses": {"300 K": [0.48, 0.51, 0.65, 0.87], "600 K": [0.71, 0.72, 0.79, 1.0], "900 K": [1.0, 1.0, 1.0, 1.3]}, "seebeck_mass_in_electron_masses": {"300 K": [0.51, 0.57, 1.2, 3.1], "600 K": [1.4, 1.4, 1.8, 2.7], "900 K": [2.0, 2.0, 2.1, 2.4]}, "highest_power_factor_over_relaxation_time_1e10_W_per_m_K2_s": {"300 K": 25, "600 K": 51, "900 K": 63}, "doping_at_that_power_factor_per_cm3": {"300 K": 9e+20, "600 K": 9e+20, "900 K": 1e+21}, "seebeck_coefficient_at_that_power_factor_microvolt_per_K": {"300 K": 94, "600 K": 144, "900 K": 171}, "with_a_coefficient_of_at_least_100_microvolt_per_K": {"highest_power_factor_over_relaxation_time_1e10_W_per_m_K2_s": {"300 K": 25}, "doping_at_that_power_factor_per_cm3": {"300 K": 7e+20}, "seebeck_coefficient_at_that_power_factor_microvolt_per_K": {"300 K": 101}}, "gap_of_these_bands_eV": 1.92}, "structure": {"cell": {"a": 11.771, "b": 5.752, "c": 5.788, "beta": 118.86}, "sites": [["Mg", "4c", 0.129, 0, 0.8723], ["Si", "4c", 0.127, 0.512, 0.3821], ["As", "2a", 0, 0.2937, 0], ["P", "2b", 0, 0.7171, 0.5], ["P", "4c", 0.2502, 0.2594, 0.7063]], "relaxed_in": "r²SCAN", "starting_structure": "a calculated one from the Open Quantum Materials Database"}, "ground_state": {"method": "r²SCAN", "program": "dft", "energy_above_hull_meV_per_atom": 3, "magnetic_order": "none"}, "notes_on_the_results": {"notes": ["The bands are r²SCAN's, corrected by a fit to HSE06's own levels at 61 k-points. Near the edges the fit misses a point that is left out of it by about 1 meV, on average.", "The bands have a gap of 1.92 eV, against a gap of 1.57 eV in r²SCAN with spin–orbit coupling.", "Within 0.3 eV of their top, the valence bands have maxima at Γ (one valley), at a point near k = (0.58, 0, −0.63) (2 valleys, with one spin, 0.17 eV lower), at a point near k = (0.56, 0, −0.63) (2 valleys, with one spin, 0.21 eV lower), at a point near k = (0, 0.61, 0) (2 valleys, 0.27 eV lower) and further off at other points. Here k is in the reciprocal axes of the conventional cell. Valleys with a barrier of under 15 meV between them count as one. Where the coupling parts the spins, a valley that is named for a point may lie beside it.", "The highest power factor is sought among the dopings of 10¹⁷ to 10²¹ per cm³ that give the coefficient the carriers' own sign, and leave the Fermi level within 0.5 eV of the gap. At 300 K its coefficient is under 100 μV/K in size, so the carriers' own conduction of heat would leave a poor thermoelectric."], "on_the_method": {"known_error": "In our only tests with gaps over 1 eV in r²SCAN, on three oxides and TiCoSb, whose gaps reach 2.2 eV, it fell short of all 14 measured coefficients, typically by a third."}}, "run_times": {"this_property": ["r²SCAN+SOC single point with band energies, 6 runs (8 atoms, 60 k-points): from 8 s (bands at 13 k-points) to 25 s (bands at 112 k-points) on 16 vCPUs (AMD EPYC), summing to 1.9 min.", "Gaussian-process model of a hybrid's correction to the bands, 3 runs: 4 to 5 s each on 4 vCPUs (Intel Xeon), summing to 13 s.", "HSE06+SOC single point with band energies, 2 runs (8 atoms, 32 k-points, light settings): 1.9 min (bands at 20 k-points) and 2.5 min (bands at 28 k-points) on 16 vCPUs (AMD EPYC).", "BoltzTraP2, band interpolation and Boltzmann transport (8 atoms, 16 bands, 484 irreducible k-points): 8 s on 4 vCPUs (Intel Xeon).", "BoltzTraP2, band interpolation and search for valleys (8 atoms, 16 bands, 484 irreducible k-points): 4 s on 4 vCPUs (Intel Xeon).", "Together these used 1.7 vCPU-hours."]}}